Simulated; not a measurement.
{"step": "Si(CH3)3(OC(CF3)(CHC(CF3)(O)))* → hfac* + Si(CH3)3*", "abbreviations": {"hfac": "hexafluoroacetylacetonate, C5HO2F6"}, "face": "Cu(111)", "about": "Part of a network of reactions for the thermal atomic layer deposition of Cu on itself. The slab was cut from the crystal at rev-vdW-DF2's lattice (a = 3.608 Å), and is 6.2 Å thick, with its lowest 50% of atoms held. In rev-vdW-DF2's tests of this slab with Cl, CO and an adatom, a finer k-mesh than the energies' moved an energy of adsorption by up to 0.02 eV (1.4%), a wider cell (where the site was the same) by 0.03 eV (2.2%), and more held layers by 0.04 eV (3.0%), where the percentages are of those energies' mean size.", "method": "Plane-wave PAW DFT in our DFT code. rev-vdW-DF2 made the structures and vibrations, from starts that learned potentials proposed, and r²SCAN+rVV10, optB88-vdW and RPBE are single points on those structures. optB88-vdW is close kin to rev-vdW-DF2, so their agreement shows little, and RPBE has no dispersion, so it binds large fragments too weakly. A star marks what is adsorbed. Each fragment is alone in its cell on a clean face, where a film that grows is crowded and rough. Energies are electronic, with no zero-point energy unless they say so. The slab is Cu100, with its lowest 50 atoms held, in a cell of 1.41 nm² by 25 Å, with a dipole correction. Its k-mesh is 2×2 shifted for structures and 3×3 shifted for energies, which are extrapolated from a Gaussian smearing of 0.2 eV. Each energy had a search for lower electronic states. rev-vdW-DF2's also tested for a magnet, and the other methods have spin only where it found one. Wavenumbers are with the slab held still, so by the reduced mass the stretch of a bond to one of its atoms is too low, by up to about half where that atom is much the lighter. Reactants and products are each at their lowest found, and apart, from runs that aren't among those timed here. For a metal complex that any cycle doses, a whole silane, H2, O2, O3 and N2O, that is only among the forms in which it lands from the gas. Free molecules and solids were relaxed in rev-vdW-DF2 too, in cells and meshes of their own, and each method has one cutoff for them and the slab. Atoms count as bonded within 1.22 times the sum of their covalent radii plus 0.1 Å, and hollows of different stacking aren't told apart.", "search": "The learned potential PET-MAD began 18 scans and 40 guesses with the bonds half made, and refined the lowest, which it also tried at 24 other places. Another learned potential climbed from 32 copies of the lowest tops. DFT tried 2 of the lowest paths, and a lower one may exist. Moves between sites and conformers are taken to be faster than the step. One calculator jumped between all these structures, which is the likely cause of any warning on its trajectory's energy.", "known_errors": ["Against 15 barriers of small molecules on Ru, Rh, Ir and NiAl, derived from measurements (three are those of functionals that match molecular beams, one of them RPBE), the mean absolute error was 0.41 eV (46% of the mean size) in rev-vdW-DF2, 0.50 (55%) in r²SCAN+rVV10, 0.35 (39%) in optB88-vdW and 0.16 (18%) in RPBE. On average rev-vdW-DF2 put the 7 from the gas 0.56 eV (77%) too low, the 5 splittings on the surface 0.29 eV (31%) too low and the 3 recombinations 0.28 eV (22%) too high. In rev-vdW-DF2, 29 differences between them of over 0.2 eV (0.87 on average) were 58% off, and 86% had the right sign. So rev-vdW-DF2 missed our pass mark (0.2 eV and 25%, with differences under 50% off and 85% right in sign). RPBE met it. Trends between faces are barely tested. No measured case had a halogen, a precursor or a large ligand, or was on Mo or a silicide.", "A random 162 steps were searched again on PET-MAD alone, about three times as hard and from another seed. In rev-vdW-DF2 its top was over 0.1 eV lower (about 14% of a typical barrier) in 24, and that much higher in 11. Only 10 of the lower ones were converged saddles that lead to the products, and those were at most 0.5 eV lower.", "As a test of the program alone, VASP made r²SCAN+rVV10 single points on the same structures for 1099 steps of smaller fragments without spin. Its barriers differed from our DFT code's by a mean 0.004 eV (0.6% of their mean size), and by at most 0.03."], "outcome": "The top is a saddle that was converged on DFT's forces, with a negative curvature along its mode. DFT relaxations from its two sides gave the structures before and after it. Those could stop at 0.05 eV/Å, so either may be a shelf and no true minimum.", "top_above_the_reactants_eV": {"rev-vdW-DF2": 1.43, "r²SCAN+rVV10": 1.54, "optB88-vdW": 1.48, "RPBE": 1.62, "range": "0.19 eV, 13% of their mean size (0.11 eV without RPBE)"}, "top_above_the_free_molecule_eV": {"rev-vdW-DF2": 0.64, "r²SCAN+rVV10": -0.01, "optB88-vdW": 0.47, "RPBE": 3.32, "range": "3.33 eV, 300% of their mean size (0.65 eV without RPBE)", "signs": "too near zero to tell"}, "reaction_energy_eV": {"rev-vdW-DF2": 0.46, "r²SCAN+rVV10": 0.57, "optB88-vdW": 0.53, "RPBE": -0.24, "range": "0.81 eV, 180% of their mean size (0.11 eV without RPBE)", "signs": "differ, but only by RPBE's"}, "rates": {"about": "By transition-state theory, at kT/h over the highest in free energy of the top and the two sides, with no tunnelling, diffusion or count of equivalent paths. Where two fragments meet, a constant is per site, and is to be multiplied by both coverages. The adsorbate's atoms vibrate harmonically on a rigid slab, with imaginary modes and those under 50 cm⁻¹ raised to that, which understates the entropy of what is loosely bound.", "°C": [200, 300, 400], "forward": {"rev-vdW-DF2_zero_point_change_to_the_top_eV": -0.04, "rev-vdW-DF2_prefactor_over_the_top_at_300_°C_per_s": "8.1e+12", "log10_rate_constant_per_s": {"rev-vdW-DF2": [-1.9, 0.7, 2.5], "r²SCAN+rVV10": [-3.1, -0.3, 1.7], "optB88-vdW": [-2.4, 0.3, 2.2], "RPBE": [-3.9, -0.9, 1.2], "range": [2.0, 1.6, 1.3], "range_without_RPBE": [1.2, 1.0, 0.8]}}, "backward": {"rev-vdW-DF2_zero_point_change_to_the_top_eV": -0.05, "rev-vdW-DF2_prefactor_over_the_top_at_300_°C_per_s": "1.5e+11", "log10_rate_constant_per_s": {"rev-vdW-DF2": [1.3, 3.0, 4.3], "r²SCAN+rVV10": [1.4, 3.1, 4.3], "optB88-vdW": [1.6, 3.3, 4.4], "RPBE": [-8.1, -4.8, -2.4], "range": [9.7, 8.1, 6.8], "range_without_RPBE": [0.3, 0.3, 0.1]}}, "from_the_gas": {"about": "Of an ideal gas that is trapped at every collision, and then either leaves or takes this step, on 15 sites a nm².", "collisions_per_site_and_s_at_10_Pa": [4800.0, 4400.0, 4000.0], "log10_chance_per_collision": {"rev-vdW-DF2": [-13.3, -12.1, -11.2], "r²SCAN+rVV10": [-6.4, -6.4, -6.4], "optB88-vdW": [-11.5, -10.6, -10.0], "RPBE": [-41.8, -35.7, -31.3], "range": [35.4, 29.3, 24.9], "range_without_RPBE": [6.9, 5.7, 4.8]}}}, "in_rev-vdW-DF2": {"apart": {"Si(CH3)3(OC(CF3)(CHC(CF3)(O)))*": "C to 1 Cu (×2); O to 2 Cu", "Si(CH3)3*": "Si to 3 Cu", "hfac*": "O to 2 Cu (×2)"}, "along_the_path": {"before": {"eV_against_the_top_on_the_structures_mesh": -1.43, "parting_Si5–O14_Å": 1.73, "bonded": "C to 1 Cu (×2); O to 2 Cu"}, "top": {"eV_against_the_top_on_the_structures_mesh": 0.0, "parting_Si5–O14_Å": 2.22, "bonded": "Si to 1 Cu; O to 1 Cu; C to 1 Cu (×2); O to 2 Cu"}, "after": {"eV_against_the_top_on_the_structures_mesh": -1.1, "parting_Si5–O14_Å": 3.72, "bonded": "Si to 1 Cu; O to 1 Cu (×2)"}}, "at_the_top": {"bonds_to_the_slab_Å": {"Si5–Cu(s)": [2.77], "O14–Cu(s)": [2.05], "C15–Cu(s)": [2.33], "C18–Cu(s)": [2.09], "O19–Cu(s)": [2.07, 2.1]}, "own_bonds_Å": {"C1–Si5": 1.91, "Si5–C6": 1.87, "Si5–C10": 1.88, "Si5–O14": 2.22, "O14–C15": 1.35, "C15–C16": 1.4, "C16–C18": 1.45, "C18–O19": 1.35, "C18–C20": 1.53, "C20–F21": 1.36, "C20–F22": 1.36, "C20–F23": 1.36, "C15–C24": 1.53, "C24–F25": 1.35, "C24–F26": 1.36, "C24–F27": 1.36}, "bader_charge_e": -1.01, "bader_charges_e": {"C1": -0.67, "Si5": 2.42, "C6": -0.71, "C10": -0.72, "O14": -1.16, "C15": 0.56, "C16": -0.08, "C18": 0.53, "O19": -1.06, "C20": 1.72, "F21": -0.65, "F22": -0.62, "F23": -0.64, "C24": 1.71, "F25": -0.64, "F26": -0.62, "F27": -0.65}, "work_function_eV": {"clean": 5.04, "with_it": 4.85}, "d_band_centre_of_the_bonded_atoms_when_clean_eV": -2.45, "largest_move_of_a_slab_atom_Å": 0.15, "wavenumbers_cm-1": "180i 33 36 46 55 60 61 74 81 86 94 97 118 124 149 160 169 188 198 221 228 234 264 282 293 297 322 336 361 411 433 458 500 542 554 572 579 607 625 629 671 679 692 706 756 763 792 827 838 842 854 987 1007 1031 1040 1085 1089 1150 1186 1192 1232 1234 1244 1299 1369 1380 1389 1395 1405 1415 1453 2880 2919 2939 2964 2986 3004 3011 3053 3067 3087", "structure_Å": "C1 0.00 0.00 2.96; H2 -0.17 -0.18 4.04; H3 -0.20 -0.94 2.42; H4 -0.72 0.77 2.62; Si5 1.82 0.56 2.83; C6 1.85 2.03 3.99; H7 1.32 2.88 3.54; H8 2.85 2.37 4.28; H9 1.30 1.74 4.90; C10 2.80 -0.95 3.39; H11 3.88 -0.86 3.28; H12 2.57 -1.10 4.46; H13 2.46 -1.85 2.85; O14 3.61 1.43 1.84; C15 4.62 2.22 2.25; C16 4.63 3.62 2.27; H17 5.51 4.08 2.71; C18 3.54 4.54 1.98; O19 2.33 4.07 1.62; C20 3.49 5.71 2.96; F21 2.58 6.65 2.62; F22 3.13 5.27 4.20; F23 4.69 6.33 3.10; C24 5.68 1.53 3.11; F25 6.82 2.24 3.22; F26 5.20 1.33 4.37; F27 6.01 0.29 2.64; Cu(s) 1.35 0.56 0.10; Cu(s) 3.96 0.56 0.01; Cu(s) 5.33 2.85 0.12; Cu(s) 4.05 5.11 0.03; Cu(s) 1.36 5.05 0.07; Cu(s) 2.56 2.74 0.02"}}, "notes": ["Si(CH3)3(OC(CF3)(CHC(CF3)(O)))* is taken as it lands from the gas, with no full bond from its Si to the slab. A form with one may be much lower, and may be the one in which it lands on another face.", "Whatever has over nine atoms other than H is in a wider cell than the rest. Each energy is taken against its own cell's clean slab.", "In RPBE the reactant lies above the free molecule at this structure, so that method's rates here mean little."], "run_times": ["a search for a fragment's poses with the learned potential PET-MAD (127 atoms): 1,625 s on 16 vCPUs (AMD EPYC).", "a search for a step's saddles with the learned potential PET-MAD (127 atoms): 2,380 s on 16 vCPUs (AMD EPYC).", "rev-vdW-DF2 search for a saddle and its ends in our DFT code, with the learned potential PET-MAD choosing the steps (127 atoms): 2,874 s on 16 vCPUs (Intel Xeon).", "rev-vdW-DF2 relaxation of a slab in our DFT code (100 atoms): 52 s on 16 vCPUs (AMD EPYC).", "rev-vdW-DF2 single point on a slab in our DFT code, with a search for lower electronic states, 3 runs (100 to 127 atoms): 39 to 3,196 s each on 16 vCPUs (AMD EPYC, Intel Xeon).", "r²SCAN+rVV10 single point on a slab in our DFT code, with a search for lower electronic states, 2 runs (100 to 127 atoms): 264 to 516 s each on 16 vCPUs (AMD EPYC).", "optB88-vdW single point on a slab in our DFT code, with a search for lower electronic states, 2 runs (100 to 127 atoms): 155 to 194 s each on 16 vCPUs (AMD EPYC, Intel Xeon).", "RPBE single point on a slab in our DFT code, with a search for lower electronic states, 2 runs (100 to 127 atoms): 118 to 253 s each on 16 vCPUs (Intel Xeon).", "searches for saddles and their ends with a learned potential, and not DFT (127 atoms): 28 s on one shared H100.", "rev-vdW-DF2 force constants of an adsorbate by finite differences in our DFT code, 5 runs (127 atoms): 1,169 to 3,198 s each on 16 vCPUs (AMD EPYC, Intel Xeon)."]}